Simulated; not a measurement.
{"material": "amorphous SiO₂/largely crystalline HfO₂ with an oxide layer of 75% Mo and 25% Gd", "family": "dipole layers between amorphous silica and largely crystalline hafnia", "design": {"dopant": "Mo", "codopant": "Gd", "share": 25}, "added_cations_1e14_per_cm2": {"Gd": 1.81, "Mo": 5.44}, "method": "Learned potentials made this structure. NEP89 quenched the two films, and PET-MAD relaxed them, and then, with every mass set to 25 u, melted the middle of the stack at 5000 K, held it at 3200 K for 4.5 ps, cooled it to 1400 K in 9 ps and then to 100 K, and relaxed it. r²SCAN in VASP at 420 eV (PAW, Γ point, dipole correction) then relaxed it for up to 12 steps, towards 0.12 eV/Å. Atoms tagged 0 stayed where the potentials put them, and those tagged 2 moved as one body. A threshold shift is the vacuum step of a blank, which is the same stack with a layer of HfO₂, less this stack's. The learned potential is poor for open 4f shells, so it melted Y in place of Gd, and only the DFT relaxation tells the two apart. There Gd is trivalent, with its 4f electrons held in the core, so their levels are left out of the gap. Our DFT code has no PAW file of Eu, Gd or Yb with 4f in the core, so VASP calculated these cells. The undoped ones are our DFT code's.", "check_against_measurements": "This method missed its check: for six elements, differences between mean shifts were 0.32 V off, where 0.25 was allowed and predicting no change gives 0.44. That supports a large change's direction, and not its size. The other quantities are unchecked. Measured with Gd alone, in other stacks: about −0.35 V from a cap of unknown dose, though +0.11 V without the gate's silicon overlayer (Caraveo-Frescas et al., Applied Physics Letters, 2012). No measured shift was compared for Mo.", "limits": "There is no silicon channel, gate metal or fixed charge, and the layer was put at the interface by hand. The potentials have no explicit long-range electrostatics. PET-MAD's energies favour large dipoles more than r²SCAN's do, so it probably exaggerates differences between layers. The slab's free faces can set its gap. The melt's height is fixed by an assumed volume for each oxide, which the added thickness mostly repeats.", "note": "This is one small glass. Its step scatters from glass to glass by 0.6 to 1.2 V, depending on the layer, so only the mean of many is a prediction. A state's shares are of its weight inside VASP's PAW spheres, and another division would give other shares.", "zero_of_the_shifts": "The blank only adds HfO₂ to HfO₂, which should shift nothing, yet its vacuum step lies 0.26 ± 0.05 V from that of the stack with no layer, for an unknown cause. So the zero of these shifts is unsure by about that much, and those from the blank were mostly more negative than the measured ones.", "threshold_shift_of_all_cells_V": {"mean": -0.372, "standard_error": 0.076, "cells": 127, "mean_from_the_stack_with_no_layer": -0.111}, "r2SCAN": {"vacuum_step_hafnia_less_silica_eV": -1.349, "slab_gap_eV": 2.276, "highest_filled_state_shares": {"O": 0.9, "Si": 0.0, "Hf": 0.1, "Mo": 0.0, "Gd": 0.0}, "lowest_empty_state_shares": {"O": 0.2, "Si": 0.0, "Hf": 0.05, "Mo": 0.75, "Gd": 0.0}, "threshold_shift_V": -0.512, "largest_force_left_eV_per_angstrom": 1.229, "dopants": {"Gd": {"effective_coordination_number": 5.39, "oxygen_bond_angstrom": 2.34, "share_of_its_oxygens_on_Si": 0.0, "share_of_its_oxygens_on_Hf": 0.58}, "Mo": {"effective_coordination_number": 3.93, "oxygen_bond_angstrom": 1.799, "share_of_its_oxygens_on_Si": 0.0, "share_of_its_oxygens_on_Hf": 0.5}}, "Si_O_Si_bridges": 48, "oxygens_on_one_Si": 0, "O_O_bonds": 0}, "structure_from_the_learned_potentials": {"cell_angstrom": [10.5, 10.5, 30.0], "elements": "O O O O Si O Si O O O O O Si O O Si Si Si O Si Si O O O Si O Si O O Si O O O Si O O O O O Si Si O O Si O O O O O Si Si O O O O O O Si Si O Si O O O Si Si O O Si O O Si O Hf Hf O O O O O O O O O O O O Hf O O Hf Hf O O O Hf Hf O O Hf O Hf Hf O Hf Hf Hf Hf O O Hf O Hf O O O O O O O O O O Hf O O O O Hf Hf Hf Hf O O O O Hf O Hf O O Hf O O O O Mo O O Gd O O O O O O Gd O Mo O O O O O Mo O O O Mo O Mo O Mo", "tags": "01001111001000010100011011110001001000001110110010001011111100011010110121211222221112211222122211121112112111222212111121112122211212222221211111111111111111111111111111111", "positions_angstrom": [[7.958, 3.794, 7.404], [6.058, 8.438, 9.8], [5.118, 6.359, 5.104], [9.864, 5.05, 5.853], [2.886, 9.724, 9.32], [0.898, 2.886, 9.602], [3.481, 4.269, 10.653], [6.195, 10.04, 11.798], [9.252, 0.925, 7.555], [0.346, 1.408, 5.422], [4.948, 4.239, 11.324], [6.62, 9.999, 7.418], [1.799, 3.466, 8.366], [5.679, 4.941, 7.193], [5.818, 0.955, 5.245], [0.211, 7.704, 11.827], [1.825, 1.175, 6.1], [5.933, 8.454, 11.435], [1.164, 7.209, 6.311], [4.845, 2.131, 5.796], [5.746, 4.946, 5.56], [6.527, 3.638, 9.453], [6.655, 2.214, 11.597], [1.703, 10.051, 6.105], [1.696, 1.944, 10.687], [4.559, 7.76, 12.02], [8.093, 6.352, 11.524], [7.504, 4.84, 11.647], [5.318, 7.782, 7.434], [0.31, 5.913, 6.885], [3.46, 8.271, 5.759], [2.697, 3.028, 11.397], [8.858, 8.914, 8.584], [5.643, 9.071, 8.367], [2.86, 8.655, 10.51], [2.117, 8.838, 8.184], [7.311, 4.863, 5.095], [4.976, 3.59, 5.044], [1.847, 2.175, 7.388], [2.095, 8.552, 6.586], [9.402, 7.495, 9.151], [10.467, 9.272, 12.349], [7.577, 0.539, 9.706], [9.296, 1.217, 5.926], [9.539, 6.647, 12.26], [3.236, 3.906, 9.057], [4.357, 10.012, 8.685], [9.771, 6.56, 7.91], [8.282, 6.645, 9.94], [6.4, 3.652, 7.877], [5.002, 7.804, 5.834], [8.697, 2.614, 5.35], [0.134, 7.742, 10.194], [8.28, 0.032, 5.376], [10.098, 0.112, 9.974], [8.628, 0.594, 12.1], [3.06, 5.845, 10.822], [8.899, 0.022, 8.872], [7.22, 0.727, 11.304], [5.231, 8.784, 15.999], [6.719, 10.214, 5.781], [3.318, 1.574, 5.522], [5.481, 2.404, 7.306], [0.753, 1.326, 11.852], [10.109, 0.207, 11.6], [8.514, 4.124, 5.907], [2.391, 0.67, 9.892], [6.064, 8.851, 5.156], [6.454, 3.735, 11.058], [7.083, 7.503, 12.066], [1.253, 4.799, 7.617], [3.077, 7.357, 11.442], [6.199, 2.477, 23.133], [8.411, 9.169, 20.935], [7.664, 2.474, 24.525], [7.612, 0.46, 20.928], [2.178, 9.43, 18.544], [0.946, 5.977, 23.136], [0.946, 9.481, 23.132], [0.948, 2.48, 23.142], [8.922, 9.49, 22.935], [3.71, 7.731, 24.892], [6.18, 2.432, 19.981], [4.93, 8.458, 18.858], [2.338, 3.823, 20.937], [6.516, 4.222, 24.955], [3.673, 9.491, 22.936], [8.03, 2.414, 20.995], [3.944, 6.701, 16.968], [3.708, 4.229, 24.902], [5.086, 7.725, 23.426], [7.668, 5.974, 24.524], [6.621, 6.212, 15.962], [1.271, 7.73, 24.944], [8.924, 2.478, 22.943], [5.08, 0.727, 23.425], [0.772, 2.542, 20.336], [4.766, 0.625, 21.388], [4.481, 4.192, 16.215], [10.33, 0.73, 23.427], [7.302, 8.448, 17.268], [9.362, 0.645, 18.127], [0.767, 8.098, 19.441], [6.521, 7.725, 24.951], [5.974, 5.93, 20.479], [4.052, 9.309, 20.636], [7.668, 9.479, 24.521], [4.134, 2.517, 20.749], [1.26, 3.358, 15.086], [10.212, 1.131, 21.321], [2.418, 5.977, 24.521], [6.195, 9.476, 23.136], [2.417, 2.478, 24.53], [8.956, 4.229, 24.899], [7.328, 0.517, 17.891], [1.264, 0.727, 24.954], [10.065, 4.04, 21.294], [7.525, 4.617, 20.861], [10.032, 7.826, 21.273], [0.922, 3.838, 18.451], [8.955, 0.726, 24.9], [7.577, 7.327, 20.67], [3.951, 2.922, 18.638], [9.216, 5.852, 20.7], [6.513, 0.727, 24.95], [6.572, 3.824, 14.387], [3.706, 0.73, 24.898], [1.268, 4.231, 24.956], [10.333, 7.73, 23.423], [5.749, 1.99, 18.081], [2.605, 5.84, 21.036], [10.332, 4.226, 23.43], [9.684, 8.076, 14.795], [8.923, 5.98, 22.939], [8.96, 7.731, 24.892], [3.676, 5.975, 22.939], [2.417, 9.482, 24.52], [3.673, 2.482, 22.944], [5.08, 4.223, 23.43], [0.857, 6.119, 20.123], [6.197, 5.973, 23.14], [9.553, 3.957, 17.809], [4.383, 0.394, 18.852], [1.713, 9.235, 14.964], [5.062, 7.698, 21.328], [10.345, 0.863, 14.344], [2.586, 0.651, 18.347], [9.497, 4.846, 16.093], [6.98, 3.458, 17.278], [2.914, 4.691, 17.82], [9.37, 3.408, 13.651], [6.188, 6.11, 18.489], [2.478, 1.331, 20.314], [3.81, 5.775, 19.535], [2.458, 8.079, 20.737], [0.76, 1.247, 18.635], [9.046, 6.941, 16.674], [1.705, 7.332, 12.35], [6.202, 4.457, 15.899], [9.057, 2.448, 19.268], [9.448, 2.166, 16.632], [8.961, 5.641, 18.718], [9.605, 9.461, 19.334], [0.379, 7.359, 17.722], [0.079, 9.596, 14.98], [10.123, 9.973, 16.687], [5.523, 0.994, 16.267], [4.932, 4.353, 21.38], [5.419, 7.461, 17.482], [2.66, 1.11, 16.726], [10.209, 2.676, 14.912], [7.605, 10.142, 14.95], [6.574, 10.008, 16.279]]}, "structure_after_r2SCAN": {"cell_angstrom": [10.5, 10.5, 30.0], "elements": "O O O O Si O Si O O O O O Si O O Si Si Si O Si Si O O O Si O Si O O Si O O O Si O O O O O Si Si O O Si O O O O O Si Si O O O O O O Si Si O Si O O O Si Si O O Si O O Si O Hf Hf O O O O O O O O O O O O Hf O O Hf Hf O O O Hf Hf O O Hf O Hf Hf O Hf Hf Hf Hf O O Hf O Hf O O O O O O O O O O Hf O O O O Hf Hf Hf Hf O O O O Hf O Hf O O Hf O O O O Mo O O Gd O O O O O O Gd O Mo O O O O O Mo O O O Mo O Mo O Mo", "tags": "01001111001000010100011011110001001000001110110010001011111100011010110121211222221112211222122211121112112111222212111121112122211212222221211111111111111111111111111111111", "positions_angstrom": [[7.958, 3.794, 7.404], [6.067, 8.446, 9.8], [5.118, 6.359, 5.104], [9.864, 5.05, 5.853], [2.884, 9.732, 9.319], [0.89, 2.884, 9.601], [3.475, 4.27, 10.65], [6.206, 10.047, 11.796], [9.252, 0.925, 7.555], [0.346, 1.408, 5.422], [4.943, 4.202, 11.313], [6.62, 9.999, 7.418], [1.799, 3.466, 8.366], [5.679, 4.941, 7.193], [5.818, 0.955, 5.245], [0.224, 7.648, 11.817], [1.825, 1.175, 6.1], [5.946, 8.463, 11.434], [1.164, 7.209, 6.311], [4.845, 2.131, 5.796], [5.746, 4.946, 5.56], [6.531, 3.647, 9.452], [6.699, 2.218, 11.599], [1.703, 10.051, 6.105], [1.692, 1.939, 10.687], [4.57, 7.766, 12.0], [8.082, 6.344, 11.514], [7.484, 4.84, 11.671], [5.318, 7.782, 7.434], [0.31, 5.913, 6.885], [3.46, 8.271, 5.759], [2.674, 3.041, 11.397], [8.858, 8.914, 8.584], [5.643, 9.071, 8.367], [2.844, 8.68, 10.525], [2.117, 8.838, 8.184], [7.311, 4.863, 5.095], [4.976, 3.59, 5.044], [1.847, 2.175, 7.388], [2.095, 8.552, 6.586], [9.387, 7.489, 9.148], [10.483, 9.217, 12.366], [7.6, 0.544, 9.719], [9.296, 1.217, 5.926], [9.549, 6.588, 12.215], [3.238, 3.893, 9.056], [4.357, 10.012, 8.685], [9.771, 6.56, 7.91], [8.255, 6.645, 9.929], [6.4, 3.652, 7.877], [5.002, 7.804, 5.834], [8.697, 2.614, 5.35], [0.123, 7.733, 10.189], [8.28, 0.032, 5.376], [10.106, 0.087, 9.985], [8.651, 0.543, 12.124], [3.093, 5.857, 10.78], [8.908, 0.022, 8.874], [7.245, 0.725, 11.319], [5.384, 8.224, 15.956], [6.719, 10.214, 5.781], [3.318, 1.574, 5.522], [5.481, 2.404, 7.306], [0.779, 1.272, 11.85], [10.129, 0.164, 11.612], [8.514, 4.124, 5.907], [2.399, 0.686, 9.878], [6.064, 8.851, 5.156], [6.459, 3.725, 11.054], [7.105, 7.52, 12.067], [1.253, 4.799, 7.617], [3.09, 7.361, 11.422], [6.23, 1.908, 23.025], [8.473, 8.638, 20.816], [7.694, 1.906, 24.418], [7.66, -0.078, 20.842], [2.401, 8.911, 18.831], [0.976, 5.409, 23.028], [0.977, 8.913, 23.025], [0.979, 1.912, 23.035], [8.952, 8.922, 22.827], [3.741, 7.162, 24.784], [6.17, 1.924, 19.844], [4.913, 7.855, 18.762], [2.378, 3.241, 20.915], [6.547, 3.654, 24.847], [3.704, 8.923, 22.828], [8.014, 1.867, 20.904], [4.14, 6.01, 16.814], [3.739, 3.66, 24.795], [5.117, 7.157, 23.318], [7.699, 5.405, 24.417], [6.874, 5.614, 15.952], [1.302, 7.161, 24.837], [8.955, 1.909, 22.836], [5.111, 0.159, 23.317], [0.834, 1.966, 20.333], [4.816, 0.036, 21.29], [4.891, 3.304, 16.466], [10.361, 0.162, 23.32], [7.408, 7.91, 17.3], [9.471, 0.14, 18.051], [0.874, 7.57, 19.456], [6.552, 7.156, 24.843], [6.033, 5.381, 20.429], [4.018, 8.723, 20.563], [7.699, 8.91, 24.414], [4.166, 1.936, 20.697], [1.674, 3.029, 15.561], [10.267, 0.521, 21.254], [2.449, 5.409, 24.414], [6.226, 8.908, 23.028], [2.448, 1.91, 24.422], [8.987, 3.66, 24.791], [7.432, 0.027, 17.822], [1.295, 0.159, 24.846], [10.106, 3.496, 21.218], [7.587, 4.075, 20.738], [10.07, 7.29, 21.192], [0.922, 3.265, 18.53], [8.986, 0.158, 24.792], [7.632, 6.781, 20.613], [3.806, 2.21, 18.57], [9.287, 5.329, 20.637], [6.544, 0.159, 24.843], [6.977, 3.22, 14.527], [3.737, 0.162, 24.791], [1.298, 3.663, 24.849], [10.364, 7.162, 23.315], [5.718, 1.519, 17.939], [2.652, 5.245, 20.927], [10.363, 3.658, 23.323], [9.919, 7.722, 14.718], [8.954, 5.411, 22.831], [8.991, 7.163, 24.784], [3.706, 5.406, 22.831], [2.448, 8.913, 24.412], [3.704, 1.914, 22.836], [5.111, 3.655, 23.322], [0.88, 5.579, 20.062], [6.228, 5.404, 23.032], [9.561, 3.415, 17.893], [4.538, -0.128, 18.72], [1.872, 8.924, 14.853], [5.078, 7.135, 21.222], [10.625, 0.648, 14.44], [2.714, 0.144, 18.352], [9.677, 4.253, 16.09], [7.332, 2.899, 17.403], [2.913, 4.044, 17.624], [10.146, 3.231, 13.653], [6.281, 5.549, 18.458], [2.537, 0.752, 20.354], [3.801, 5.144, 19.387], [2.492, 7.421, 20.806], [0.883, 0.676, 18.613], [9.233, 6.561, 16.658], [1.719, 7.279, 12.331], [6.55, 3.856, 16.025], [9.151, 1.865, 19.263], [9.679, 1.692, 16.661], [9.058, 5.193, 18.645], [9.701, 8.923, 19.246], [0.585, 6.902, 17.682], [0.241, 9.296, 14.884], [10.295, 9.517, 16.622], [5.634, 0.471, 16.167], [4.971, 3.799, 21.287], [5.517, 6.892, 17.412], [2.718, 0.41, 16.682], [10.592, 2.488, 15.073], [7.815, 9.618, 14.989], [6.692, 9.5, 16.26]]}, "run_times": ["melt and quench of 2 cells with the learned potential PET-MAD, 64 runs (173 atoms): 2,677 to 6,083 s each on 4 vCPUs (AMD EPYC, Intel Xeon).", "r²SCAN relaxation in VASP, 128 runs (173 atoms): 1,698 to 10,120 s each on 16 vCPUs (AMD EPYC, Intel Xeon).", "HSE06 single point in VASP, 4 runs (173 atoms): 1,449 to 2,208 s each on 16 vCPUs (AMD EPYC, Intel Xeon)."]}